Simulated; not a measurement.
{"formula": "La4CoSn", "space_group": "C2/m", "property": "magnetic moments under pressure", "method": {"name": "r²SCAN, from cells of slightly less and more volume with the shape and atoms relaxed, at 0 K", "program": "dft", "known_error": "In our tests of r²SCAN on three strongly magnetic metals, the net moment's fall with pressure was within 12% of the measured one in two of them, but three times too small in YFe₂, and in 29 crystals whose d ln m/d ln V was 1 or more, another meta-GGA found no magnetic order in half, and typically differed by a factor of two in the rest."}, "notes": ["The values leave out spin–orbit coupling.", "The remaining notes are on the crystal's structure and ground state.", "r²SCAN puts the magnetic metals Cr, Fe and Co too low in energy beside many of their compounds, so one that has been made can seem unstable, most of all where that element is among its competing phases."], "caution": "Some of these results are doubtful; see the notes after them.", "values": {"log_moment_slope_with_log_volume": null, "hydrostatic_bulk_modulus_GPa": 39.4}, "structure": {"cell": {"a": 17.314, "b": 7.108, "c": 6.18, "beta": 108.78}, "sites": [["La", "4g", 0, 0.2437, 0], ["La", "4i", 0.2993, 0, 0.7986], ["La", "8j", 0.1174, 0.2455, 0.6058], ["Co", "4i", 0.4654, 0, 0.6501], ["Sn", "4i", 0.1928, 0, 0.1987]], "relaxed_in": "r²SCAN", "starting_structure": "a calculated one from the Alexandria database"}, "ground_state": {"method": "r²SCAN", "program": "dft", "energy_above_hull_meV_per_atom": 41, "magnetic_order": "ferromagnetic", "kind_of_order_is_decided_in_this_method": false}, "notes_on_the_results": {"notes": ["With 2% less and more volume (steps of 0.02 in ln V), and the shape and atoms relaxed, in the same magnetic order, the pressure changes by +0.83 and −0.75 GPa, which is a bulk modulus of 39.4 GPa. Each 1% of volume changes a by 0.21%, b by 0.25% and c by 0.51%, and the angles too.", "The integral of the spin density's size, which is 0.07 μB per atom, changes by +3.92% when squeezed and by −8.19% when stretched. Those make no single slope, as where the spin state changes. The squeezed side alone gives a d ln m/d ln V of −1.96 and the stretched side −4.09, and neither counts as a result.", "The remaining notes are on the crystal's structure and ground state.", "The magnetic order is undecided, since the lowest states are too close to rank with confidence. DFT often gives a metal weak moments that the real one lacks, so this one's may not be real."]}, "run_times": {"this_property": ["r²SCAN relaxation in a fixed cell, 9 runs (12 atoms, 243 k-points, spin-polarised): from 74 s (3 steps) to 5.6 min (5 steps) on 16 vCPUs, summing to 28 min."]}}